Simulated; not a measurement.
{"formula": "Ce4NS3Cl3", "space_group": "Cmc2_1", "property": "lattice thermal conductivity", "of": {"temperature_K": 600}, "method": {"name": "the phonons' Boltzmann equation with three-phonon, four-phonon and isotope scattering but none by spins, and wave-like tunnelling between branches, on forces from r²SCAN", "program": "The DFT code, phono3py 4.13 and FourPhonon 1.3, with our own scripts for the force constants", "known_error": "In our tests near 300 K, some in PBEsol, crystals that were too anharmonic for this method or had imaginary modes came out at 0.3 to 4 times the measured value."}, "notes": ["The crystal is taken as perfectly ordered, and any mixing of its elements on one kind of site, as in a solid solution, would usually lower the conductivity, and greatly if their masses differ widely.", "An element's sites are numbered in the order in which the structure lists them.", "Wavevectors q are in the reciprocal axes of the conventional cell.", "The remaining notes are on the crystal's structure and ground state.", "r²SCAN leaves the 4f electron of trivalent Ce at the Fermi level, which can make an insulator a metal. A partly filled 4f shell has several states in r²SCAN, and a calculation can end in one that is up to 0.1 eV per atom above the lowest.", "r²SCAN can choose the wrong magnetic order, or give one to a crystal that really has none."], "caution": "Some of these results are doubtful; see the notes after them.", "values": {"conductivity_W_per_m_K": null}, "structure": {"cell": {"a": 9.366, "b": 16.211, "c": 6.947}, "sites": [["Ce", "4a", 0, 0.1597, 0], ["Ce", "4a", 0, 0.2983, 0.4571], ["Ce", "8b", 0.1993, 0.1021, 0.4578], ["N", "4a", 0, 0.1668, 0.3437], ["S", "4a", 0, 0.0285, 0.7285], ["S", "8b", 0.2004, 0.2333, 0.7422], ["Cl", "4a", 0, 0.3721, 0.0707], ["Cl", "8b", 0.1966, 0.4344, 0.5655]], "relaxed_in": "r²SCAN", "starting_structure": "a calculated one from the Materials Project"}, "ground_state": {"method": "r²SCAN", "program": "dft", "energy_above_hull_meV_per_atom": 0, "magnetic_order": "ferrimagnetic"}, "notes_on_the_results": {"notes": ["The conductivity isn't settled, since at 600 K the calculated widths of its phonons are on average 20.3% of their frequencies, counting none as over 100%, and we trust this perturbation theory only up to 8%. Without four-phonon scattering, whose calculated rates are unsure once they are so high, the mean width would be 12.1%. The fitted force constants give no imaginary phonon.", "The solution itself came to 0.43 W/(m K), as a mean over directions. That and the figures below may be far off, and count as no values. In our tests, crystals that were too anharmonic mostly came out at 0.4 to 0.9 times their measured conductivities, but CuI at 4 times. The force constants were fitted to the forces in 70 randomly displaced supercells, with Born charges found by perturbation theory with PBEsol+U, on the crystal as relaxed in that, with a U of 4 eV on Ce.", "By direction, the solution came to 0.40 W/(m K) along a, 0.39 along b and 0.50 along c.", "The forces are those of the ferrimagnetic state that was calculated, at 0 K. Its spins then have less symmetry than the crystal, so the fit averages the force constants over their domains, and misses the harmonic forces by 0.5%. Heat that the spins carry is left out, and so is their scattering of phonons. That scattering would lower the lattice's part, above all where the spins are disordered. In our test at 300 K, MnF₂, MnO and MnTe, and NiO and Fe₂O₃ with a U, came out at 0.7 to 1.4 times their measured conductivities, but Cr₂O₃ at 3.4 times.", "The heat capacity is 1.69 MJ/(m³ K). In displacements as large as classical thermal motion's, the cubic forces are 23% of the harmonic ones. The strongest bonds set that figure, which says little of a loosely held atom. Over all the modes, most of which carry little heat, the phonons' widths are on average 20.3% of their frequencies, and would be 12.1% without four-phonon scattering. Four-phonon collisions make 29% of the scattering of those that carry the heat.", "Half of the heat is carried by phonons below 53 cm⁻¹, and nine tenths below 412, in a spectrum that reaches 498 and whose widest gap runs from 282 to 391. Half is carried by free paths of over 0.86 nm, in modes that hold 1.1% of the heat capacity. Half is carried by phonons that are faster than 1.6 km/s, and half by those that live longer than 0.56 ps. These medians follow whichever modes still carry the heat, so more scattering can raise them.", "By frequency, in steps of 50 cm⁻¹ from zero, the shares of the heat are 49, 11, 10, 7, 7, 2, 0, 1, 6 and 8%. By branch, counted from the lowest at each wavevector, the first 6 carry 7, 11, 3, 27, 2 and 2%, and the other 60 together 49%.", "These are the 8 modes with the largest shares of the heat on this mesh of 270 wavevectors, each with its number of equivalent wavevectors, its frequency, speed and lifetime, and their joint share: branch 4 at q = (0, 0, 1/9), ×2, 25 cm⁻¹, 4.6 km/s, 12 ps, 18.7%; branch 4 at q = (1/5, 0, 1/9), ×4, 36 cm⁻¹, 3.5 km/s, 1.2 ps, 2.5%; branch 2 at q = (0, 1/3, 0), ×2, 12 cm⁻¹, 1.8 km/s, 7.4 ps, 2.4%; branch 2 at q = (0, 0, 1/9), ×2, 10 cm⁻¹, 1.9 km/s, 7.7 ps, 1.9%; branch 1 at q = (0, 0, 1/9), ×2, 10 cm⁻¹, 1.8 km/s, 7.8 ps, 1.7%; branch 4 at q = (0, 1/3, 1/9), ×4, 34 cm⁻¹, 3.3 km/s, 0.96 ps, 1.7%; branch 2 at q = (1/5, 1/3, 0), ×4, 18 cm⁻¹, 1.5 km/s, 3.9 ps, 1.6%; branch 1 at q = (0, 1/3, 0), ×2, 12 cm⁻¹, 1.7 km/s, 5.3 ps, 1.5%. The modes nearest Γ also stand for the longer waves that the mesh misses, so their shares, and those of the lowest frequencies, depend on the mesh. The four-phonon rates are sampled at random, so the lifetime and share of a mode that is scattered mostly that way can be far off.", "It would be 17% higher without four-phonon scattering, the same with one isotope of each element, and the same by relaxation times, which treat every collision as resisting the flow. Tunnelling between modes gives 73% of it, or 0.32 W/(m K), which is left out of the shares of the heat above. Our own correction for the longest sound waves, which phono3py's mesh samples poorly, gives 3% of the conductivity. In grains of 100 nm, whose walls scatter every phonon, it is 0.42 W/(m K), or 98% as much. That includes 0.32 W/(m K) of tunnelling, which was calculated again with the walls' scattering added to the modes' widths. Of the heat in those grains, tunnelling aside, half is carried below 72 cm⁻¹ and nine tenths below 418, and the lowest three branches carry 21%. With tunnelling, the conductivity within such a grain is 0.39 W/(m K) along a, 0.39 along b and 0.47 along c. Tunnelling isn't calculated again for the mean values without four-phonon scattering and with one isotope of each element, but is held at 0.32 W/(m K).", "By the fitted force constants, the lowest optical mode at Γ is 23 cm⁻¹, moving the atoms mostly along b, with 83% of its kinetic energy on Ce (74% on Ce1) and 13% on S; and the lowest mode of the waves that double the cell, at q = (1/2, 1/2, 0), is 21 cm⁻¹, with 81% of its kinetic energy on Ce (65% on Ce1 and 15% on Ce3) and 15% on S. Under 40 cm⁻¹ the fit can be off by tens of cm⁻¹, and can hide a weak instability. A mode can be low because its atoms are heavy, so these shares needn't show which atom is held most loosely.", "At 600 K its phonons are strongly damped. Heat then also shifts their frequencies, which is left out, and can change the value by a third or more.", "Its harmonic spectrum, by frozen waves, isn't settled, since with the k-points and the smearing of the runs for the forces, and no atom moved, a moment ended 1.9 μB from its value in the relaxed crystal. So its stability isn't known, and the same may have spoilt the numbers here.", "The remaining notes are on the crystal's structure and ground state.", "The crystal's relaxation began in space group P6_3mc with 22 atoms in the primitive cell, and didn't keep that symmetry.", "Beside the open 4f shell of trivalent Ce, the gap in r²SCAN usually opens at the 4f levels, and one of this size was typically a third of HSE06's in our tests."]}, "run_times": {"this_property": ["Drawing of randomly displaced supercells: 2 s on 4 vCPUs (AMD EPYC).", "r²SCAN single point, 74 runs (spin-polarised): from 99 s (66 atoms, 4 k-points) to 33 min (110 atoms, 12 k-points) on 16 vCPUs, summing to 7.1 h.", "PBEsol+U single point, with its SCF unconverged (22 atoms, 24 k-points, spin-polarised): 9.1 min on 16 vCPUs (AMD EPYC).", "PBEsol+U single point, 3 runs (22 atoms, spin-polarised): from 73 s to 22 min (both of those: 24 k-points) on 16 vCPUs (AMD EPYC), summing to 30 min.", "PBEsol+U single point, 2 runs (22 atoms, 12 k-points, spin-polarised, light settings): 84 to 89 s each on 4 vCPUs (AMD EPYC).", "PBEsol+U search for the lowest filling of the orbitals (22 atoms, 8 k-points, spin-polarised, light settings): 13 min on 16 vCPUs (AMD EPYC).", "PBEsol+U search for the lowest filling of the orbitals (22 atoms, 8 k-points, spin-polarised, light settings): 1.9 min on 4 vCPUs (AMD EPYC).", "PBEsol+U relaxation (22 atoms, 24 k-points, spin-polarised, 9 steps): 9.5 min on 16 vCPUs (AMD EPYC).", "PBEsol+U single point with band energies, 3 runs (22 atoms, 80 k-points, spin-polarised): from 2.8 min (bands at 15 k-points) to 4.0 min (bands at 107 k-points) on 16 vCPUs (AMD EPYC), summing to 11 min.", "PBEsol+U DFPT permittivity and Born charges with their ground state (22 atoms, 36 k-points, 6×6×6 k-mesh for the field's response in a reduced basis, spin-polarised): 16 min on 32 vCPUs (AMD EPYC).", "phono3py and FourPhonon, phonon Boltzmann transport with three-phonon scattering and randomly sampled four-phonon processes, after a fit of force constants to given forces (22 atoms, 270 three-phonon q-points): 5.2 min on 16 vCPUs (Intel Xeon).", "Together these used 143 vCPU-hours."]}}